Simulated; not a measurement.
{"formula": "Sr3Pt2Sn4", "space_group": "C2/m", "property": "relaxed structure and formation energy", "method": {"name": "r²SCAN", "program": "our DFT code", "known_error": "On alloys and other crystals with few anions or none in our tests, it missed measured formation enthalpies by 0.05 eV per atom and volumes by 1.5% on average. Its competing phases and elements may have used any of our builds. Put on one zero, their energies agreed within 0.13 meV per atom in nine of ten, but about one magnetic run in fifty ended in another state."}, "notes": ["A learned potential took the relaxation's first steps, and DFT finished it. No distortion of lower symmetry was looked for, except any that an order of spins or orbitals brings, so the crystal may be unstable against one.", "The values with spin–orbit coupling rest on a further run, with no atom moved. All the others leave it out. In our tests on six compounds, our DFT code and VASP differed by 0.01 eV per atom on average in the coupling's effect on the formation energy.", "The hull is built from a list of measured and predicted phases of these elements, in the same method. Most of those were relaxed by a learned potential and then loosely by DFT, which in a few left the potential's cell as it was.", "In our tests the cohesive energies of 22 transition metals missed by 0.4 eV per atom on average, and a compound carries its elements' errors in proportion.", "The states at the Fermi level are averaged over about 0.1 eV.", "A label such as Sr1 counts that element's sites, in the structure's order.", "The formation energy is relative to fcc Sr (ferromagnetic in r²SCAN, unlike the real metal; the moments lower that metal by about 8 meV per Sr atom), fcc Pt and grey Sn.", "Our list of phases has no other structure of this formula, so none was compared.", "r²SCAN puts grey tin, the reference for Sn, about 0.1 eV per atom too far below white tin, the metal (against the real difference in Mehl et al., arXiv:2010.07168). So a metal's formation energy can be about 0.1 eV too high for each Sn atom, as our fit to measured intermetallics also finds, with a wide scatter. That changes its energy above the hull only where elemental Sn is a competing phase."], "values": {"formation_energy_eV_per_atom": -0.822, "energy_above_hull_meV_per_atom": 25, "cohesive_energy_eV_per_atom": 4.13, "band_gap_eV": 0.0, "states_at_fermi_level_per_eV_per_atom": 0.44, "unenhanced_sommerfeld_coefficient_mJ_per_K2_per_mol_of_atoms": 1.04, "density_g_per_cm3": 7.48, "volume_Å3_per_atom": 27.8, "magnetic_order": "none", "formation_energy_with_spin_orbit_eV_per_atom": -0.808, "band_gap_with_spin_orbit_eV": 0.0, "states_at_fermi_level_with_spin_orbit_per_eV_per_atom": 0.45, "dimensions_of_bonding": 3, "is_polar": false, "nearest_neighbours_Å": {"Pt–Sn": 2.62, "Sr–Pt": 3.27, "Sr–Sn": 3.4}, "neighbours": {"Sr1": "8 Sn (4 at 3.40, 2 at 3.55 and 2 at 3.83 Å) and 4 Pt at 3.98 Å", "Sr2": "4 Pt (1 at 3.27, 2 at 3.50 and 1 at 3.58 Å), 8 Sn at 3.46 to 3.59 Å and 1 Sr at 3.80 Å", "Pt": "4 Sn (1 at 2.62, 2 at 2.66 and 1 at 2.80 Å), 6 Sr at 3.27 to 3.98 Å and 2 Pt at 3.98 Å", "Sn1": "3 Pt (2 at 2.66 and 1 at 2.80 Å), 6 Sr at 3.47 to 3.83 Å and 3 Sn (1 at 3.54 and 2 at 3.75 Å)", "Sn2": "1 Pt at 2.62 Å, 2 Sn at 2.98 Å and 6 Sr at 3.40 to 3.55 Å"}, "lowest_mixture_of_other_formulas": [{"formula": "SrPtSn2", "space_group": "Cmcm", "share_of_atoms": 0.444, "formation_energy_eV_per_atom": -0.806, "structure_is_by_analogy": true}, {"formula": "SrPtSn", "space_group": "Pnma", "share_of_atoms": 0.333, "formation_energy_eV_per_atom": -0.934, "structure_is_from": "the Materials Project"}, {"formula": "SrSn", "space_group": "Cmcm", "share_of_atoms": 0.222, "formation_energy_eV_per_atom": -0.795, "structure_is_from": "the Materials Project"}], "energy_above_that_mixture_meV_per_atom": 25}, "structure": {"cell": {"a": 11.601, "b": 4.797, "c": 9.38, "beta": 106.52}, "sites": [["Sr", "2a", 0, 0, 0], ["Sr", "4i", 0.3839, 0, 0.3109], ["Pt", "4i", 0.3299, 0, 0.668], ["Sn", "4i", 0.1233, 0, 0.4245], ["Sn", "4i", 0.2831, 0, 0.9257]], "relaxed_in": "r²SCAN", "before_relaxation": {"source": "a calculated one from the Alexandria database", "space_group": "C2/m", "cell": {"a": 11.56, "b": 4.86, "c": 9.404, "beta": 106.31}, "sites": [["Sr", "2a", 0, 0, 0], ["Sr", "4i", 0.3821, 0, 0.3098], ["Pt", "4i", 0.3311, 0, 0.6664], ["Sn", "4i", 0.1195, 0, 0.4245], ["Sn", "4i", 0.2838, 0, 0.9258]]}}, "notes_on_the_results": {"notes": ["The relaxed crystal is itself among the listed phases, one from Alexandria.", "No moments survive from a start with parallel spins."]}, "run_times": {"relaxation_and_ground_state": ["The learned potential PET-MAD, first guess at the structure, which DFT may not use (9 atoms): 10 s on 4 vCPUs (AMD EPYC).", "Our DFT code, r²SCAN single point, 3 runs (9 atoms): from 13 s (120 k-points, light settings) to 20 s (120 k-points, spin-polarised, light settings) on 4 vCPUs (AMD EPYC), summing to 48 s.", "Our DFT code, r²SCAN single point (9 atoms, 450 k-points): 12 s on 16 vCPUs (AMD EPYC).", "Our DFT code, r²SCAN relaxation (9 atoms, 180 k-points, 6 steps): 14 s on 16 vCPUs (AMD EPYC).", "Our DFT code, r²SCAN single point with band energies (9 atoms, 192 k-points, bands at 282 k-points): 15 s on 16 vCPUs (AMD EPYC).", "Our DFT code, r²SCAN single point with density of states (9 atoms, 100 k-points, 800-point k-mesh for the density of states): 16 s on 16 vCPUs (AMD EPYC).", "Our DFT code, r²SCAN+SOC single point with density of states (9 atoms, 100 k-points, 800-point k-mesh for the density of states): 50 s on 16 vCPUs (AMD EPYC).", "Together these used 32 vCPU-minutes."]}}